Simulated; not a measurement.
{"formula": "ZnInGaO4", "crystal": "ordered InGaZnO4", "space_group": "R3m", "property": "how much a point defect lowers the lattice thermal conductivity", "of": {"defect": "Mg on Zn's site", "site": "3a (0, 0, -0.0004)", "charge": 0, "unpaired_electrons": 0, "guest's_distance_from_that_site_in_r²SCAN_Å": 0.08, "masses_amu": {"Mg": 24.3, "Zn": 65.4}, "1e20_per_cm3_as_percent_of_the_atoms": 0.12}, "series": ["Defects on Zn's site in ordered InGaZnO4, at a charge of 0, as scatterers of heat", "Mg on Zn's site in ordered InGaZnO4, at each charge, as a scatterer of heat", "Mg on Zn's site in different crystals, at a charge of 0, as a scatterer of heat"], "method": {"programs": "VASP 6.6.1 for the forces, phono3py 4.13 for three-phonon scattering and the Boltzmann equation, FourPhonon 1.3 for four-phonon scattering, and our own scripts for the sum over the three lowest branches, isotope scattering (by Tamura's formula), relaxations, force constants and T-matrix", "steps": ["The defect's spin and starting structure were taken from a separate search of ours in VASP, among several structures.", "It was relaxed in r²SCAN in supercells of 63 and 175 sites, and from r²SCAN's structure in HSE06 and in PBEsol in 63, each at that method's own lattice constants. Its distances and stretching constants are given for the large supercell in r²SCAN, and for the small one in the other two.", "In each of those, force constants were calculated for the guest and its first neighbours, and for any far-moved or spin-bearing atoms and their neighbours, by moves of ±0.02 Å, with symmetry used for equivalent atoms. In r²SCAN's small supercell that was done for the nearest 15 atoms, out to about the second neighbours, and every method takes the outer ones' part from there. HSE06 and PBEsol take the change from the small supercell to the large one from r²SCAN. Further out, to about 9 Å, the change in the force constants comes from the defect's strain and the pure crystal's third-order constants.", "Each phonon's rate of scattering is the T-matrix's, which holds to all orders for one defect in an endless crystal (after Mingo and others, 2010). It's averaged over the defect's orientations, multiplied by the concentration, and added to the phonon's other rates. A rate that is given for a frequency is a weighted mean over the phonons within about 12% of it, each scaled to it as the fourth power (or within about 20% and as the square, for the pure crystal's). So near a sharp resonance it can be far from the rate at that very frequency. Mass and bonds interfere, so their separate parts don't add up to the whole. A resonance here is a frequency at which one scattering channel's phase shift rises through an odd multiple of π/2, where that channel scatters as strongly as it can. It may be sharp or very broad, and is counted only if the shift goes on by at least 0.1π before it falls back. The shifts are found with the crystal's spectrum smoothed over about 0.2% of its highest frequency, so a resonance that needs a sharper feature of that spectrum, such as a flat band's edge, isn't counted. In 200 tests on coarser grids of frequencies and wavevectors, 96% gave the same result within 3%. In the others the lowest resonance moved by up to 60%, or was found on only one grid.", "The pure crystal was relaxed in each method, at 0 K and with no thermal expansion. HSE06's was relaxed in r²SCAN with the hybrid's change in the forces and stress added, as found in a supercell of 63 atoms.", "Its harmonic force constants come from moving each atom by ±0.02 Å, in r²SCAN in a supercell of 224 atoms. HSE06's and PBEsol's are those, plus the method's own difference from r²SCAN in 63 atoms. Each supercell has one k-point, away from Γ, and a cutoff of 420 eV. The dipoles' long-range part has VASP's Born charges in PBEsol, and the electronic permittivity in r²SCAN from our DFT code. It's multiplied by 1.07 in HSE06 and 0.89 in PBEsol, as fitted to their distant force constants.", "Its third- and fourth-order constants were fitted to the forces in small, randomly shaken supercells, in r²SCAN and in PBEsol. HSE06 has no fit of its own. It takes r²SCAN's, with the third order multiplied by 0.97, the ratio of the two methods' cubic forces in one shaken supercell.", "The conductivity is the lattice's alone, with three-phonon, four-phonon and natural isotope scattering, and is a mean over directions unless one is named. Relaxation times were summed over a mesh of 4,761 wavevectors, except in the three lowest branches, which our own script summed over 6,000 distinct ones that crowd towards Γ. There the three- and four-phonon rates are interpolated, with the three-phonon ones near Γ calculated on meshes two and four times as fine. For longer waves than were calculated, both are taken to fall as the square of the frequency. What the full solution of the Boltzmann equation adds to the relaxation times' result was taken from a mesh of 729 wavevectors, and the tunnelling between branches was added."], "known_error": "This method missed our pass mark against measurements at 300 K. For 11 impurities that give few free carriers, r²SCAN's added thermal resistivity is typically off by a factor of 1.6, either way, where the mark was 1.5. The worst three are off by 2.5 to 3, and the conductivity itself typically by 22%. Of 21 pairs of their samples that differ clearly, 15 are in the right order. A twelfth impurity gave no result. No oxide is in that check. The change in the force constants is cut off beyond the nearest atoms, in every method alike. Against r²SCAN's own forces for a frozen sound wave, on ten dopants, that put the bonds' part of the scattering off by about 10% in the middle of the acoustic band, and by a typical factor of 1.5 (2.7 at worst) at the lowest frequencies tested, either way. Against published calculations of 12 defects, r²SCAN's added resistivity is within 40% for nine. For three shallow dopants it's about two to four times smaller than theirs, which we haven't explained."}, "results": {"r²SCAN": {"mean_conductivity_at_300_K_W_per_m_K": {"pure": 24.6, "1e17 per cm³": 24.6, "1e18 per cm³": 24.6, "1e19 per cm³": 24.5, "1e20 per cm³": 23.3, "1e21 per cm³": 18.3}, "defects_per_cm3_that_lower_it_by": {"a tenth": 2.1e+20, "half": "over 1e21"}, "with_1e20_defects_per_cm3": {"fall_at_300_K_percent": 5.6, "added_thermal_resistivity_at_300_K_m_K_per_kW": 2.4, "conductivity_at_300_K_with_part_of_the_scattering_W_per_m_K": {"the change of mass alone": 23.5, "the change of the bonds alone": 24.3}, "other_conductivities_W_per_m_K": {"across c, at 300 K": {"pure": 27.8, "with_defects": 26.0}, "along c, at 300 K": {"pure": 18.2, "with_defects": 17.7}, "at 200 K": {"pure": 43.5, "with_defects": 39.8}, "at 400 K": {"pure": 17.2, "with_defects": 16.5}, "at 600 K": {"pure": 10.6, "with_defects": 10.3}, "with boundaries that limit free paths to 20 nm, at 300 K": {"pure": 5.76, "with_defects": 5.39}, "with boundaries that limit free paths to 100 nm, at 300 K": {"pure": 10.4, "with_defects": 9.55}, "with boundaries that limit free paths to 1000 nm, at 300 K": {"pure": 17.0, "with_defects": 15.7}}, "below_which_half_of_the_heat_is_carried_by_relaxation_times_at_300_K": {"frequency_THz": {"pure": 1.7}, "free_path_nm": {"pure": 180}}, "mean_scattering_rates_of_phonons_at_300_K_per_ns": {"0.5 THz": {"by_the_defects": 0.0028, "by_their_mass_alone": 0.0021, "by_their_bonds_alone": 0.0006, "in_the_pure_crystal": 1.8}, "1 THz": {"by_the_defects": 0.05, "by_their_mass_alone": 0.035, "by_their_bonds_alone": 0.01, "in_the_pure_crystal": 8.0}, "1.5 THz": {"by_the_defects": 0.33, "by_their_mass_alone": 0.19, "by_their_bonds_alone": 0.085, "in_the_pure_crystal": 21}, "2 THz": {"by_the_defects": 0.94, "by_their_mass_alone": 0.66, "by_their_bonds_alone": 0.18, "in_the_pure_crystal": 37}, "3 THz": {"by_the_defects": 11, "by_their_mass_alone": 6.7, "by_their_bonds_alone": 4.3, "in_the_pure_crystal": 130}, "4 THz": {"by_the_defects": 23, "by_their_mass_alone": 19, "by_their_bonds_alone": 5.9, "in_the_pure_crystal": 170}}}, "lowest_resonance": {"frequency_THz": 4.8}, "the_guest's_neighbours": [{"to": "3 O", "distance_Å": 1.99, "stretching_constant_eV_per_Å2": 5.4}, {"to": "1 O", "distance_Å": 2.0, "stretching_constant_eV_per_Å2": 4.8}, {"to": "1 O", "distance_Å": 2.35, "stretching_constant_eV_per_Å2": -1.1}], "Zn's_neighbours_in_the_pure_crystal": [{"to": "1 O", "distance_Å": 1.97, "stretching_constant_eV_per_Å2": 5.5}, {"to": "3 O", "distance_Å": 2.0, "stretching_constant_eV_per_Å2": 4.9}, {"to": "1 O", "distance_Å": 2.52, "stretching_constant_eV_per_Å2": -0.7}], "principal_stiffnesses_against_moving_that_atom_alone_eV_per_Å2": {"Mg": [10.6, 13.1, 13.1], "Zn in the pure crystal": [10.4, 10.4, 11.0]}}, "HSE06": {"mean_conductivity_at_300_K_W_per_m_K": {"pure": 25.5, "1e17 per cm³": 25.5, "1e18 per cm³": 25.5, "1e19 per cm³": 25.3, "1e20 per cm³": 24.2, "1e21 per cm³": 19.2}, "defects_per_cm3_that_lower_it_by": {"a tenth": 2.3e+20, "half": "over 1e21"}, "with_1e20_defects_per_cm3": {"fall_at_300_K_percent": 5.2, "added_thermal_resistivity_at_300_K_m_K_per_kW": 2.1, "conductivity_at_300_K_with_part_of_the_scattering_W_per_m_K": {"the change of mass alone": 24.3, "the change of the bonds alone": 25.2}, "other_conductivities_W_per_m_K": {"across c, at 300 K": {"pure": 28.7, "with_defects": 27.0}, "along c, at 300 K": {"pure": 19.1, "with_defects": 18.6}, "at 200 K": {"pure": 44.8, "with_defects": 41.2}, "at 400 K": {"pure": 17.8, "with_defects": 17.1}, "at 600 K": {"pure": 11.0, "with_defects": 10.7}, "with boundaries that limit free paths to 20 nm, at 300 K": {"pure": 5.88, "with_defects": 5.52}, "with boundaries that limit free paths to 100 nm, at 300 K": {"pure": 10.7, "with_defects": 9.85}, "with boundaries that limit free paths to 1000 nm, at 300 K": {"pure": 17.4, "with_defects": 16.2}}, "below_which_half_of_the_heat_is_carried_by_relaxation_times_at_300_K": {"frequency_THz": {"pure": 1.7}, "free_path_nm": {"pure": 180}}, "mean_scattering_rates_of_phonons_at_300_K_per_ns": {"0.5 THz": {"by_the_defects": 0.0023, "by_their_mass_alone": 0.0019, "by_their_bonds_alone": 0.0003, "in_the_pure_crystal": 1.7}, "1 THz": {"by_the_defects": 0.041, "by_their_mass_alone": 0.032, "by_their_bonds_alone": 0.0054, "in_the_pure_crystal": 8.2}, "1.5 THz": {"by_the_defects": 0.26, "by_their_mass_alone": 0.17, "by_their_bonds_alone": 0.046, "in_the_pure_crystal": 20}, "2 THz": {"by_the_defects": 0.76, "by_their_mass_alone": 0.57, "by_their_bonds_alone": 0.12, "in_the_pure_crystal": 35}, "3 THz": {"by_the_defects": 8.2, "by_their_mass_alone": 5.4, "by_their_bonds_alone": 2.7, "in_the_pure_crystal": 120}, "4 THz": {"by_the_defects": 21, "by_their_mass_alone": 18, "by_their_bonds_alone": 4.4, "in_the_pure_crystal": 170}}}, "lowest_resonance": {"frequency_THz": 4.9}, "the_guest's_neighbours": [{"to": "3 O", "distance_Å": 1.99, "stretching_constant_eV_per_Å2": 5.4}, {"to": "1 O", "distance_Å": 2.0, "stretching_constant_eV_per_Å2": 4.4}, {"to": "1 O", "distance_Å": 2.39, "stretching_constant_eV_per_Å2": -1.3}], "Zn's_neighbours_in_the_pure_crystal": [{"to": "1 O", "distance_Å": 1.98, "stretching_constant_eV_per_Å2": 5.2}, {"to": "3 O", "distance_Å": 2.0, "stretching_constant_eV_per_Å2": 4.9}, {"to": "1 O", "distance_Å": 2.54, "stretching_constant_eV_per_Å2": -0.8}], "principal_stiffnesses_against_moving_that_atom_alone_eV_per_Å2": {"Mg": [10.4, 13.2, 13.2], "Zn in the pure crystal": [10.7, 10.7, 10.9]}}, "PBEsol": {"mean_conductivity_at_300_K_W_per_m_K": {"pure": 23.3, "1e17 per cm³": 23.3, "1e18 per cm³": 23.3, "1e19 per cm³": 23.2, "1e20 per cm³": 22.1, "1e21 per cm³": 17.6}, "defects_per_cm3_that_lower_it_by": {"a tenth": 2.3e+20, "half": "over 1e21"}, "with_1e20_defects_per_cm3": {"fall_at_300_K_percent": 5.2, "added_thermal_resistivity_at_300_K_m_K_per_kW": 2.4, "conductivity_at_300_K_with_part_of_the_scattering_W_per_m_K": {"the change of mass alone": 22.3, "the change of the bonds alone": 23.1}, "other_conductivities_W_per_m_K": {"across c, at 300 K": {"pure": 26.2, "with_defects": 24.6}, "along c, at 300 K": {"pure": 17.5, "with_defects": 17.1}, "at 200 K": {"pure": 41.0, "with_defects": 37.7}, "at 400 K": {"pure": 16.3, "with_defects": 15.7}, "at 600 K": {"pure": 10.2, "with_defects": 9.93}, "with boundaries that limit free paths to 20 nm, at 300 K": {"pure": 5.48, "with_defects": 5.13}, "with boundaries that limit free paths to 100 nm, at 300 K": {"pure": 9.81, "with_defects": 9.06}, "with boundaries that limit free paths to 1000 nm, at 300 K": {"pure": 16.0, "with_defects": 14.9}}, "below_which_half_of_the_heat_is_carried_by_relaxation_times_at_300_K": {"frequency_THz": {"pure": 1.6}, "free_path_nm": {"pure": 190}}, "mean_scattering_rates_of_phonons_at_300_K_per_ns": {"0.5 THz": {"by_the_defects": 0.0027, "by_their_mass_alone": 0.0023, "by_their_bonds_alone": 0.0003, "in_the_pure_crystal": 1.9}, "1 THz": {"by_the_defects": 0.048, "by_their_mass_alone": 0.038, "by_their_bonds_alone": 0.006, "in_the_pure_crystal": 8.4}, "1.5 THz": {"by_the_defects": 0.3, "by_their_mass_alone": 0.21, "by_their_bonds_alone": 0.049, "in_the_pure_crystal": 22}, "2 THz": {"by_the_defects": 0.99, "by_their_mass_alone": 0.75, "by_their_bonds_alone": 0.14, "in_the_pure_crystal": 40}, "3 THz": {"by_the_defects": 13, "by_their_mass_alone": 8.2, "by_their_bonds_alone": 4.3, "in_the_pure_crystal": 120}, "4 THz": {"by_the_defects": 23, "by_their_mass_alone": 20, "by_their_bonds_alone": 6.9, "in_the_pure_crystal": 190}}}, "lowest_resonance": {"frequency_THz": 4.6}, "the_guest's_neighbours": [{"to": "3 O", "distance_Å": 2.0, "stretching_constant_eV_per_Å2": 5.1}, {"to": "1 O", "distance_Å": 2.0, "stretching_constant_eV_per_Å2": 4.6}, {"to": "1 O", "distance_Å": 2.35, "stretching_constant_eV_per_Å2": -0.9}], "Zn's_neighbours_in_the_pure_crystal": [{"to": "1 O", "distance_Å": 1.97, "stretching_constant_eV_per_Å2": 5.4}, {"to": "3 O", "distance_Å": 2.0, "stretching_constant_eV_per_Å2": 4.7}, {"to": "1 O", "distance_Å": 2.52, "stretching_constant_eV_per_Å2": -0.7}], "principal_stiffnesses_against_moving_that_atom_alone_eV_per_Å2": {"Mg": [10.3, 12.2, 12.2], "Zn in the pure crystal": [10.0, 10.0, 10.5]}}}, "agreement": "At 300 K, 1e20 of these defects per cm³ lower the mean conductivity by 5.6% in r²SCAN, 5.2% in HSE06 and 5.2% in PBEsol. So the methods agree closely on the added resistivity, whose largest value is 1.11 times the smallest. Beside that of the Zn that it replaces, the guest's mean stiffness is 15% higher in r²SCAN, 13% higher in HSE06 and 14% higher in PBEsol. In every method the change of mass alone scatters more than that of the bonds. The lowest resonance is at 4.8 THz in r²SCAN, 4.9 THz in HSE06 and 4.6 THz in PBEsol.", "structure": {"host": {"cell_in_Å": {"r²SCAN": {"a": 3.317, "c": 25.809}, "HSE06": {"a": 3.313, "c": 25.837}, "PBEsol": {"a": 3.317, "c": 25.791}}, "sites_in_r²SCAN": [["Zn", "3a", 0.0, 0.0, -0.0004], ["In", "3a", 0.0, 0.0, 0.2153], ["Ga", "3a", 0.0, 0.0, 0.4313], ["O", "3a", 0.0, 0.0, 0.0973], ["O", "3a", 0.0, 0.0, 0.3548], ["O", "3a", 0.0, 0.0, 0.507], ["O", "3a", 0.0, 0.0, 0.9232]], "starting_structure": "a calculated one from the Materials Project"}, "the_guest's_place_in_r²SCAN_as_fractions_of_the_cell": [0.0, 0.0, 0.003], "nearby_atoms_in_r²SCAN_in_Å_from_the_guest_with_x_along_a_and_y_in_the_plane_of_a_and_b": [["Mg", 0.0, 0.0, 0.0], ["O", -1.67, -0.97, 0.48], ["O", 0.0, 1.93, 0.48], ["O", 1.67, -0.97, 0.48], ["O", 0.0, 0.0, -2.0], ["O", 0.0, 0.0, 2.35], ["Ga", -1.67, -0.96, 2.45], ["Ga", 0.0, 1.93, 2.45], ["Ga", 1.67, -0.96, 2.45], ["Zn", 1.67, -2.88, -0.07], ["Zn", 1.66, 2.88, -0.07], ["Zn", -1.66, 2.88, -0.07], ["Zn", 3.33, 0.0, -0.07], ["Zn", -3.33, 0.0, -0.07], ["Zn", -1.67, -2.88, -0.07]]}, "notes": {"on all the methods": ["These values are for this defect alone, spread at random, with no clusters or precipitates. The higher concentrations may be far more than the crystal can dissolve.", "Spin–orbit coupling is left out.", "In r²SCAN, the added resistivity at 1e20 per cm³ changes by 0.16% without the finest mesh of wavevectors, by relaxation times, and by 0.31% if the second neighbours' own force constants come from the strain alone.", "The real material's atoms are disordered, which scatters phonons strongly. This ordered model conducts much better, so a defect lowers its conductivity by a larger share.", "The pure crystal's own force constants and scattering rates were calculated once beforehand, in 1,491 core-hours, which the runs below leave out."]}, "run_times": ["r²SCAN relaxation in VASP (63 atoms): 514 s on 16 vCPUs (Intel Xeon).", "r²SCAN force constants in VASP, 2 runs (63 atoms): 555 to 2,530 s each on 16 vCPUs (AMD EPYC).", "the change in the force constants, and the supercell's stability, 4 runs: 1 to 2 s each on 4 vCPUs (AMD EPYC, Intel Xeon).", "r²SCAN relaxation in VASP (175 atoms): 1,230 s on 32 vCPUs (AMD EPYC).", "r²SCAN force constants in VASP, 4 runs (175 atoms): 1,714 to 3,702 s each on 32 vCPUs (AMD EPYC, Intel Xeon).", "the T-matrix, and the Boltzmann equation in phono3py, 3 runs: 173 to 200 s each on 16 vCPUs (Intel Xeon).", "the scattering's phase shifts, for any resonances, 3 runs: 70 to 79 s each on 16 vCPUs (AMD EPYC, Intel Xeon).", "HSE06 relaxation in VASP (63 atoms): 1,152 s on 16 vCPUs (AMD EPYC).", "HSE06 force constants in VASP, 4 runs (63 atoms): 1,795 to 2,761 s each on 16 vCPUs (AMD EPYC, Intel Xeon).", "PBEsol relaxation in VASP (63 atoms): 201 s on 16 vCPUs (AMD EPYC).", "PBEsol force constants in VASP (63 atoms): 728 s on 16 vCPUs (Intel Xeon)."]}